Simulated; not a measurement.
{"formula": "Rb3Cd2Br7", "space_group": "I4/mmm", "property": "orbital make-up of the electronic states", "method": {"name": "r²SCAN+rVV10, with Löwdin's projections of the states", "program": "our DFT code", "known_error": "In our tests on 61 crystals, our DFT code and VASP agreed within 0.05 eV on a centre and 1 point on a share nine times in ten, but another choice of orbitals often changes a share by 10 to 60% of itself, and typically moves a centre by 0.1 eV, or by 0.3 for an early metal's d and 0.7 for a metal's p."}, "notes": ["Our DFT code projects the states on free atoms' orbitals, made orthogonal by Löwdin's method, and our own script averages over energy, so counts and shares are approximate.", "A shell's centre is the mean energy of the middle 80% of its filled states, over all its element's atoms, and its marks are the means around their 10% and 90% points. Its count includes its share of the bonds, so a formally empty shell has one too.", "In our tests against measurement (in arXiv:1505.05245 and arXiv:2007.11150), r²SCAN put the d states of Zn and Cd 1.6 to 3.2 eV too high.", "Energies are from the valence-band top, and states are counted down to −17 eV. A shell may have gaps between its marks, so its centre is a mean and needn't be a level. Weight in a distant band can pull a mark far out, and the centre too.", "The shares of the highest filled and the lowest empty state are means over any states that are degenerate with them. Those within 0.3 eV can differ, since a flatter band nearby can outweigh that state.", "These states are calculated without spin–orbit coupling, which would split Br 4p and Rb 4p.", "The remaining notes are on the crystal's structure and ground state.", "The gap of a halide in r²SCAN+rVV10 is typically 25 to 35% too narrow, by our tests."], "caution": "Some of these results are doubtful; see the notes after them.", "values": {"filled_shells": {"Rb 4p": {"electrons_per_atom": 6.0, "centre_eV": -9.34, "lower_mark_eV": -9.4, "upper_mark_eV": -9.3}, "Cd 4d": {"electrons_per_atom": 10.0, "centre_eV": -7.2, "lower_mark_eV": -7.5, "upper_mark_eV": -7.0}, "Br 4p": {"electrons_per_atom": 5.7, "centre_eV": -1.16, "lower_mark_eV": -2.9, "upper_mark_eV": -0.3}}, "shares_within_0.3_eV_of_the_valence_band_top_percent": {"Br 4p": 97, "Cd 4d": 2, "the rest": 1}, "shares_within_0.3_eV_of_the_conduction_band_bottom_percent": {"Br 4p": 16, "the rest": 84}, "shares_of_the_highest_filled_state_percent": {"Br 4p": 98, "Cd 4d": 2}, "shares_of_the_lowest_empty_state_percent": {"Br 4p": 14, "the rest": 86}}, "structure": {"cell": {"a": 5.462, "c": 27.522}, "sites": [["Rb", "2a", 0, 0, 0], ["Rb", "4e", 0, 0, 0.1783], ["Cd", "4e", 0, 0, 0.3985], ["Br", "2b", 0, 0, 0.5], ["Br", "4e", 0, 0, 0.3009], ["Br", "8g", 0, 0.5, 0.0947]], "relaxed_in": "r²SCAN+rVV10", "starting_structure": "a calculated one from the Alexandria database"}, "ground_state": {"method": "r²SCAN+rVV10", "program": "our DFT code", "energy_above_hull_meV_per_atom": 33, "magnetic_order": "none"}, "notes_on_the_results": {"notes": ["The highest energy at which Rb 4p holds most of the states is −9.27 eV, and the next band begins 1.65 eV above that.", "The rest of the states lies in shells that aren't named, such as most elements' outer s, or in no orbital, as between the atoms. At the conduction-band bottom it is so large that the named shells are a poor description. Most metals' empty p shells aren't projected on, so their neighbours' counts and shares take in part of that weight."]}, "run_times": {"this_property": ["Our DFT code, r²SCAN+rVV10 single point with density of states (12 atoms, 5×5×5 k-mesh, 11×11×11 k-mesh for the density of states): 38 s on 16 vCPUs (Intel Xeon)."]}}